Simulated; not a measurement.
{"formula": "Y2Cu2Ag", "space_group": "P4/mbm", "property": "optical response and colour of a metal", "method": {"name": "r²SCAN", "program": "dft", "known_error": "In our tests on 21 metals, its reflectance near 633 nm missed the measured one by 4 percentage points in the median, but by 19 to 28 in copper, TiN and AuAl₂, and in an earlier test by 38 in VN."}, "notes": ["The spectrum is that of independent particles, without local fields or spin–orbit coupling. The free electrons' damping isn't calculated, but taken as 0.1 eV. The transitions between bands are smeared by 0.1 eV, and their lifetimes, which would smooth peaks and dips, are left out.", "A reflectance is a flat surface's at normal incidence, and the colour is that of its mirror reflection in daylight. They and ε are means over polarisations. The film is free-standing and has that mean ε, and the sunlight is AM1.5G. The sphere is far smaller than the wavelength, and a value for a range is a mean over photon energy. The dip is the lowest clear local minimum from 390 to 750 nm, and its place is only rough.", "r²SCAN puts the filled d bands of Cu and Ag too high, so any transitions from them begin too low, in a true metal by some tenths of an eV.", "The lowest plasmon is taken as the first energy at which ε₁ rises through zero with an ε₂ under 2, or under 5 if that zero is sharp. The strongest peak of energy loss can lie far higher. Over 8 eV ε₁ often grazes zero, so the plasmon can be many eV wide, and another zero could have counted. Its energy hasn't been tested against measurement."], "caution": "The crystal's structure or ground state is in some doubt; see the notes after the results.", "structure": {"cell": {"a": 7.411, "c": 3.703}, "sites": [["Y", "4g", 0.1784, 0.6784, 0], ["Cu", "4h", 0.3821, 0.8821, 0.5], ["Ag", "2b", 0, 0, 0.5]], "relaxed_in": "r²SCAN", "starting_structure": "a calculated one from the Alexandria database"}, "values": {"unscreened_plasma_energy_of_free_electrons_eV": 4.18, "polarisation_of_plasmon_and_onset": "none, as they are those of the mean ε", "lowest_plasmon_eV": 11.84, "interband_onset_eV": null, "reflectance_percent": {"450 nm": 33, "550 nm": 55, "633 nm": 65, "650 nm": 66}, "permittivity_at_633_nm": {"ε1": -8.5, "ε2": 10}, "dip_in_reflectance": {"wavelength_nm": 450, "reflectance_percent": 33}, "interband_ε2": {"0.5 eV": 90, "0.75 eV": 45, "1 eV": 29, "1.25 eV": 24, "1.5 eV": 18, "2 eV": 9.7, "3 eV": 9.3, "5 eV": 5.4}, "plasmonic_quality_−ε1/ε2_at_633_nm": 0.83, "colour_CIELAB": {"L*": 79, "a*": 3, "b*": 21, "C*": 22}, "sunlight_absorbed_by_an_opaque_piece_percent": 36, "daylight_through_a_10_nm_film_percent": 46, "width_of_hyperbolic_range_eV": 0.0, "absorption_of_a_small_sphere_in_water_um2_per_um3": {"400 to 700 nm": 28, "700 to 1350 nm": 5.1}, "mean_interband_ε2_from_800_to_2500_nm": 36}, "ground_state": {"method": "r²SCAN", "program": "dft", "energy_above_hull_meV_per_atom": 31, "magnetic_order": "none"}, "notes_on_the_results": {"notes": ["The free electrons' plasma energy is 4.18 eV (4.1 across c and 4.3 along c). The mean ε₁ first rises through zero at 2.66 eV, but with an ε₂ of 6.3 that is too damped to count as a plasmon. The lowest zero that is sharp, or has little loss, is the plasmon at 11.84 eV.", "Up to 8 eV, the mean ε₂ of the transitions between bands has local peaks of 11 at 3.2 eV and 6.2 at 5.3 eV. It is already over 1 at 0.3 eV, the lowest energy that is looked at, so no onset is given. A clear window, in which it stays under 1 just above the plasmon, is looked for only where the plasmon lies under 5 eV.", "At 633 nm, depending on the polarisation, it reflects 64% across c and 68% along c, a contrast of 4 points.", "Between 0.5 and 5 eV, a small sphere of it in water absorbs with its most prominent peak at 4.48 eV, where its cross-section for each volume is 74 μm² per μm³ and ε is −1.8 + 5.2i for the polarisation that absorbs most. The sphere's plasmon needs ε₁ near −3.5 and a small ε₂.", "From 4.57 eV to 5.33 eV, ε₁ is negative for one polarisation and positive for another, and that is the widest of several such stretches. But to count as hyperbolic it has to be larger in size than ε₂ in both, and no such range is 0.05 eV wide. Within that stretch it comes nearest at 4.77 eV, where ε is 0.58 + 4.6i across c and −0.59 + 4.8i along c.", "The remaining notes are on the crystal's structure and ground state.", "Another structure of this formula, one from Alexandria in space group Cmmm, lies 24 meV per atom below the crystal."]}, "run_times": {"this_property": ["r²SCAN single point with independent-particle optics (10 atoms, 300 k-points, 150-point k-mesh for the optics, 162 bands, k·p interpolation between the k-points): 2.0 min on 4 vCPUs (Intel Xeon)."]}}